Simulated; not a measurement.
{"property": "capture of carriers at a defect's level", "host": "Hf₀.₅Zr₀.₅O₂ in hafnia's polar orthorhombic form, with Hf and Zr in alternate (001) planes", "formula": "HfZrO4", "space_group": "Pc", "defect": "N on a site of O next to N on a site of O", "symbol": "N_O–N_O", "level": "(+3/+2)", "lies_on": "site 2 of O's 4 kinds (2 Hf and 1 Zr at a mean 2.11 Å in the crystal) and site 3 of O's 4 kinds (2 Hf and 2 Zr at a mean 2.19 Å in the crystal)", "series": ["Capture at the levels of N_O–N_O in Hf₀.₅Zr₀.₅O₂ in hafnia's polar orthorhombic form, with Hf and Zr in alternate (001) planes", "Capture at the (+3/+2) level of N_O in Hf₀.₅Zr₀.₅O₂ in hafnia's polar orthorhombic form, with Hf and Zr in alternate (001) planes, alone and with a neighbouring defect"], "method": "Every value is calculated by DFT, and not measured, in our plane-wave PAW DFT code. Each is under its method's name: the screened hybrid HSE06; DD-r²SCAN, which is r²SCAN with a share of 1/ε∞ = 0.205 of unscreened exact exchange; the middle-range hybrid HISS; or plain r²SCAN, whose gap is too narrow. The cell has 144 sites, on r²SCAN's lattice, with one mean-value k-point and smooth cutoffs centred on 510 eV (HSE06 and HISS) and 540 eV (DD-r²SCAN and r²SCAN). Each charge's start came from a search of many sites, shapes and spins in r²SCAN and HSE06, on an earlier build. HSE06 relaxed those starts. To find two states that a downhill path joins, one charge's structure is then given the other charge and relaxed. Each method relaxed both states at those spins, and followed each along the line through the minima, with closed shells kept unpolarised. Lower electronic states were searched for at both minima's structures, and not at the other points. The points take a looser SCF tolerance than the default, which moved a test's energy by under 0.2 meV. Where the carrier leaves its orbital on the defect, the difference of the two curves is extended as a straight line. Levels have Kumagai and Oba's correction (Phys. Rev. B 89, 195205), and count from that method's own band edges. The ions beyond the cell are added, as a second vibration that a point charge displaces, to the relaxation energies, Huang–Rhys factors, light, barriers and cross-sections. Cross-sections follow Alkauskas, Yan and Van de Walle (Phys. Rev. B 90, 075202), on each method's anharmonic curves. All take HSE06's electron–phonon coupling with the bands within 26 meV of the edge, uncorrected for the cell's charge, and a point charge's Sommerfeld factor at HSE06's harmonic mean mass. That analysis is by our own code. There is no spin–orbit coupling, dispersion term, vibrational entropy or narrowing of the gap by vibrations.", "lab_check": {"result": "This kind missed most of the marks that were set before it was compared with measurements. Only its levels passed. The figures are HSE06's, mostly for Si, Ge and GaN, and no gate oxide or silicon nitride was checked.", "levels": "Passed in HSE06 and DD-r²SCAN, and missed in the other two. 55 of 57 were found, and missed by 0.13 eV on average (10% of the gap), and by up to 0.67. DD-r²SCAN's missed by 0.13, HISS's by 0.18 and r²SCAN's by 0.28. Differences within a host missed by 0.14 eV, which is 90% of their mean size, though those over 0.2 eV had the right sign in 93% of pairs. The only three in oxides (Ga₂O₃ and ZnO) were all about 0.4 eV too shallow (34 to 71% of their depth). HSE06's gaps of GaN and AlN are 8% too narrow, and the other hybrids' 5 to 16% too wide. Oxides' gaps may be further off.", "relaxation_energies": "Missed. 20 were too large by 0.17 eV on average (53% of the measured mean), as an offset and not a factor, and the other hybrids' were larger still. In GaN about 0.07 eV of that comes from how the measured ones are defined. Changes within a host were good to 28%, and those over 0.1 eV had the right sign in 96% of pairs. Ten phonon energies were 37% too low, largely as they leave out the ions beyond the cell.", "light": "Missed. All 16 energies were too low, by 0.45 eV on average (17%; DD-r²SCAN's missed by 12% and HISS's by 11%) and by up to 1.3 in ZnO, though changes over 0.2 eV within a host all had the right sign. Ten widths in GaN were within 11% on average, but their order was unreliable.", "cross_sections": "Missed badly. 30 of 44 got a value. The 16 that release under three times their relaxation energy were off by a median factor of 10, and by up to 10⁵. The other 14 were off by a median factor of about 6,000, and by up to 10¹⁰ or more, nearly all too low, as were all 7 at attractive centres.", "barriers": "Missed. The cross-sections' own had a value for only 11, which missed by 0.02 eV on average, or as much as their size. Of the 16 classical barriers on the curves, 8 were under 0.1 eV, and the rest were 0.12 to 2.3 eV. So a high barrier or a small cross-section here doesn't show that the real capture is slow."}, "known_error": "A random sample, of 69 levels of 25 defects, was repeated in HSE06 in a cell about twice as large, at one k-point. In gaps over 2 eV the levels moved by 0.3% of the gap on average, the relaxation energies by 1.5% of their mean and the barriers by 5% of theirs. In narrower gaps those were 1.3%, 7% and 27%, the last mostly in a few cases. Cross-sections typically moved under twofold, but at worst by over 10⁵ (in Ge). By the later, fuller set of those repeats, about one in nine distances between the minima, and one in seven Huang–Rhys factors, moved by 10% or more. Searching 26 crossings in all coordinates changed their barriers by about 20% of their mean, and lowered 5 by over 0.1 eV. In a small cell, VASP's HSE06 repeated 172 sums of the two relaxation energies to 0.3% of their mean in the wider gaps, and to 0.5% in the narrower. In one more it ended in another electronic state, and was 55% higher. A barrier that rests on an extended curve is rough. Searching 61 defects again, with three times the random moves, found a lower state at 7 of their 183 stable charges (4%).", "definitions": "Q is the mass-weighted distance along the straight line from the higher charge's minimum (x = 0) to the lower's (x = 1). A charge's relaxation energy is its energy at the other's structure above its own minimum. Its phonon energy is from the cell's curvature along Q about that minimum, and its Huang–Rhys factor counts the phonons in its relaxation. A barrier on the curves is the least classical energy at which the two states meet, with the carrier at its band's edge. Tunnelling or a crossing off the line can make a real activation energy far lower, and a repulsive centre's field adds to it. Marcus's is (released − λ)²/4λ, for the mean relaxation energy λ, where the two are within twofold. A capture is inverted if it releases more than the final charge's relaxation energy. Light's energies are vertical ones, between the level and that band's edge. They're given where they lie in the gap and both charges keep the carrier on the defect, and don't show that it glows. A width is at half height, for a Gaussian. It takes one vibration along the line for all those in the cell, and so is narrower than they would give wherever soft and stiff ones both take part. A cross-section is for direct capture by many phonons alone, into one final structure, and is the coefficient over √(3kT/m), with the density-of-states mass. It leaves out capture through excited or hydrogen-like states, other vibrations, Auger capture and light, so a real one can be far larger. The carrier is taken to be in its band, though many oxides trap holes by themselves. A host's atom between the sites, with an empty site beside it, has sometimes just swung aside by about 1 Å, with its bonds whole. A small v is a vacancy.", "notes_with_values_in_HSE06_unless_they_name_another_method": ["In this host HSE06 traps a hole with no defect, about 0.35 eV from its band's edge. So a defect binds one only by as much as its level is deeper than that.", "Some of these results are doubtful; see the notes after them."], "band_gap_eV": {"HSE06": 5.62, "DD-r²SCAN": 6.33, "HISS": 6.49, "r²SCAN": 4.47}, "level_above_valence_band_eV": {"HSE06": 2.06, "DD-r²SCAN": 2.45, "HISS": 2.64, "r²SCAN": 1.32}, "distance_between_the_minima_u½Å": {"HSE06": 4.2, "DD-r²SCAN": 4.15, "HISS": 4.21, "r²SCAN": 3.97}, "longest_move_of_an_atom_Å": {"HSE06": 0.31, "DD-r²SCAN": 0.31, "HISS": 0.31, "r²SCAN": 0.29}, "part_of_each_relaxation_energy_from_ions_beyond_the_cell_eV": 0.29, "states": [{"charge": 3, "net_spin_μB": 1, "structure_in_HSE06": "One N lies on a 3-fold site of O, with 1 N at 1.16 Å, 2 Hf at 2.26 to 2.71 Å, 1 Zr at 2.41 Å and 6 O at 2.62 to 2.90 Å. One N lies between the sites, with 1 N at 1.16 Å, 1 Hf at 2.21 Å, 1 Zr at 2.26 Å and 4 O at 2.49 to 2.65 Å. A 4-fold site of O is empty, 2.54 Å from the N and 1.47 Å from the N. Those two atoms are 1.16 Å apart. Of the host's other atoms, these have drawn together: Hf–O from 3.28 to 2.19 Å.", "relaxation_energy_eV": {"HSE06": 1.37, "DD-r²SCAN": 1.42, "HISS": 1.52, "r²SCAN": 1.19}, "phonon_energy_meV": {"HSE06": 23, "DD-r²SCAN": 24, "HISS": 24, "r²SCAN": 23}, "Huang_Rhys_factor": {"HSE06": 51.0, "DD-r²SCAN": 51.0, "HISS": 54.0, "r²SCAN": 44.0}}, {"charge": 2, "net_spin_μB": 0, "structure_in_HSE06": "A 4-fold site of O is empty, 2.33 Å from the N and 1.19 Å from the N. Of the host's other atoms, these have drawn together: Hf–O from 3.28 to 2.38 Å.", "relaxation_energy_eV": {"HSE06": 1.29, "DD-r²SCAN": 1.34, "HISS": 1.4, "r²SCAN": 1.2}, "phonon_energy_meV": {"HSE06": 24, "DD-r²SCAN": 24, "HISS": 25, "r²SCAN": 24}, "Huang_Rhys_factor": {"HSE06": 46.0, "DD-r²SCAN": 47.0, "HISS": 48.0, "r²SCAN": 42.0}}], "electron_capture": {"reaction": "N_O–N_O(+3) + e⁻ → N_O–N_O(+2)", "centre": "attractive", "energy_released_eV": {"HSE06": 3.56, "DD-r²SCAN": 3.88, "HISS": 3.86, "r²SCAN": 3.14}, "Marcus's_barrier_eV": {"HSE06": 0.93, "DD-r²SCAN": 1.14, "HISS": 0.99, "r²SCAN": 0.79}, "emitted_light_eV": {"HSE06": 2.26, "DD-r²SCAN": 2.54, "HISS": 2.46, "r²SCAN": 1.94}, "its_width_at_0_K_eV": {"HSE06": 0.48, "DD-r²SCAN": 0.49, "HISS": 0.5, "r²SCAN": 0.47}, "absorbed_light_that_frees_the_carrier_eV": {"HSE06": 4.93, "DD-r²SCAN": 5.3, "HISS": 5.38, "r²SCAN": 4.34}, "doubts_on_the_cross_section": "An attractive centre often captures much faster through its hydrogen-like states.", "direct_multiphonon_cross_section_at_300_K_cm²": {"HSE06": "under 1e-24", "DD-r²SCAN": "under 1e-24", "HISS": "under 1e-24", "r²SCAN": 1.4e-22}, "in_HSE06": {"coupling_eV_per_u½Å": 0.021, "coupling_taken_at": "N_O–N_O(+2)", "Sommerfeld_factor_at_300_K": 28.0}}, "hole_capture": {"reaction": "N_O–N_O(+2) + h⁺ → N_O–N_O(+3)", "centre": "repulsive", "energy_released_eV": {"HSE06": 2.06, "DD-r²SCAN": 2.45, "HISS": 2.64, "r²SCAN": 1.32}, "barrier_rests_on_an_extended_curve_in": "r²SCAN", "barrier_on_the_curves_eV": {"r²SCAN": 0.0}, "Marcus's_barrier_eV": {"HSE06": 0.1, "DD-r²SCAN": 0.21, "HISS": 0.24, "r²SCAN": 0.0}, "emitted_light_eV": {"HSE06": 0.69, "DD-r²SCAN": 1.04, "HISS": 1.11, "r²SCAN": 0.13}, "its_width_at_0_K_eV": {"HSE06": 0.51, "DD-r²SCAN": 0.52, "HISS": 0.54}, "absorbed_light_that_frees_the_carrier_eV": {"HSE06": 3.35, "DD-r²SCAN": 3.79, "HISS": 4.03, "r²SCAN": 2.52}, "doubts_on_the_cross_section": "The coupling along the line is very weak, as it is where symmetry forbids it, so other vibrations, or a band just past the edge, may carry the capture.", "direct_multiphonon_cross_section_at_300_K_cm²": {"HSE06": 4.9e-22, "DD-r²SCAN": 2e-23, "HISS": 1.6e-23, "r²SCAN": 6.5e-21}, "its_range_among_the_hybrids_in_decades": 1.5, "in_HSE06": {"coupling_eV_per_u½Å": 0.0005, "coupling_taken_at": "N_O–N_O(+3)", "Sommerfeld_factor_at_300_K": 0.00048, "coefficient_at_300_K_cm³_per_s": 3.6e-15, "cross_section_cm²": {"150 K": 2.1e-23, "450 K": 2.5e-21}, "its_activation_energy_near_300_K_eV": 0.11}}, "agreement_between_methods": {"the_level_lies": {"in the gap's lower half": "HSE06, DD-r²SCAN, HISS and r²SCAN"}, "the_lower_barrier_on_the_curves_is": {"the hole's": "HSE06, DD-r²SCAN, HISS and r²SCAN"}, "the_electron's_capture_is": {"inverted": "HSE06, DD-r²SCAN, HISS and r²SCAN"}, "the_hole's_capture_is": {"inverted": "HSE06, DD-r²SCAN, HISS and r²SCAN"}, "range_of_λ_among_the_hybrids_as_percent_of_its_mean": 9}, "atoms_in_HSE06": {"orbital_that_takes_the_carrier": "By Löwdin's projections at x = 0.5 and one k-point, which can make like atoms differ, it has 35% on N1 (mostly p), 25% on N2 (mostly p), 13% on Zr1 (mostly d) and 6% on Hf1 (mostly d), and 1% on the half of the atoms that is furthest from the defect.", "bonds_and_near_distances_that_change_most_Å_from_+3_to_+2": ["Zr2–N2 3.375 → 3.019", "Hf1–N1 2.709 → 2.380", "Hf1–O8 2.194 → 2.376", "Zr1–N1 2.410 → 2.264", "Zr1–N2 2.258 → 2.136", "Hf1–O7 2.269 → 2.389"], "columns": "atom | place at x = 0, in Å from the defect's middle | move to x = 1, in Å | moments at x = 0 and 1, in μB | Bader charges likewise", "nearest_atoms": ["N1 | 0.44 -1.11 0.25 | -0.14 0.18 -0.02 | 0.40 0.00 | -0.38 -0.68", "N2 | -0.18 -0.17 0.01 | -0.10 0.26 -0.13 | 0.28 0.00 | -0.38 -0.60", "Hf1 | -1.85 -0.31 1.45 | 0.17 -0.01 -0.05 | 0.06 0.00 | 2.72 2.69", "Zr1 | 1.16 -0.09 -1.81 | -0.02 -0.03 0.10 | 0.09 0.00 | 2.65 2.62", "Hf2 | 1.42 -2.98 1.07 | -0.06 0.12 -0.05 | 0.03 0.00 | 2.76 2.77", "O1 | -0.18 1.20 2.09 | 0.06 0.01 0.07 | 0.00 0.00 | -1.39 -1.39", "Hf3 | 1.37 2.35 1.13 | 0.03 -0.01 0.01 | 0.00 0.00 | 2.76 2.76", "O2 | -0.06 1.34 -2.67 | 0.00 -0.02 -0.03 | 0.01 0.00 | -1.39 -1.40", "O3 | 2.15 0.99 -0.32 | 0.08 0.00 0.04 | 0.01 0.00 | -1.39 -1.39", "O4 | 0.31 3.75 0.14 | 0.02 0.00 0.03 | 0.00 0.00 | -1.39 -1.39", "O5 | -0.70 -1.14 -2.32 | 0.00 -0.04 -0.05 | 0.01 0.00 | -1.35 -1.35", "O6 | 2.98 -1.75 0.23 | -0.01 0.03 -0.01 | 0.02 0.00 | -1.37 -1.38", "O7 | -2.86 0.91 -0.17 | -0.06 0.01 -0.04 | 0.00 0.00 | -1.40 -1.39", "O8 | -3.25 -1.55 2.59 | -0.02 -0.05 0.03 | 0.01 0.00 | -1.40 -1.40"]}, "curves_in_HSE06": {"columns": "x | Q in u½Å | the cell's energy in eV above its own minimum, of N_O–N_O(+3) | of N_O–N_O(+2). Brackets mark a point that the curve leaves out, as one charge's electrons are changing their state there or before it, and a dash one that wasn't obtained.", "points": ["-1.47 | -6.16 | 2.605 | (5.607)", "-1.09 | -4.57 | 1.408 | 4.022", "-0.72 | -3.04 | 0.608 | 2.764", "-0.36 | -1.49 | 0.144 | 1.762", "0.00 | 0.00 | 0.000 | 1.006", "0.25 | 1.05 | 0.069 | 0.590", "0.50 | 2.10 | 0.275 | 0.274", "0.75 | 3.15 | 0.615 | 0.072", "1.00 | 4.20 | 1.086 | 0.000", "1.35 | 5.68 | 1.962 | 0.158", "1.68 | 7.06 | (2.948) | 0.619", "2.01 | 8.43 | (3.784) | 1.420", "2.33 | 9.80 | – | 2.624"]}, "host_crystal": {"primitive_cell_Å": ["0.0000 5.0511 0.0000", "-0.0077 0.0000 5.0781", "5.2654 0.0000 -0.0080"], "supercell_matrix": [[-2, 1, -1], [1, -2, -1], [-1, -2, 1]], "nearest_image_Å": 12.5, "means_over_directions_in_r²SCAN": {"optical_permittivity": 4.88, "static_permittivity": 23.6, "mean_longitudinal_optical_phonon_meV": 83}, "masses_of_one_band_and_valley_in_HSE06": {"electron": {"density_of_states": 1.8, "harmonic_mean": 1.8}, "hole": {"density_of_states": 2.5, "harmonic_mean": 1.7}}}, "notes_on_the_results": {"notes_with_values_in_HSE06_unless_they_name_another_method": ["In N_O–N_O(+3), N has left its site.", "This N_O–N_O(+2) lies 0.05 eV above the lowest that was found at that charge, which lies on site 2 of O's 4 kinds (2 Hf and 1 Zr at a mean 2.11 Å in the crystal) and site 2 of O's 4 kinds (2 Hf and 1 Zr at a mean 2.11 Å in the crystal). The level between the two charges' lowest states, which needs a change of site, is at 2.01 eV from the valence band's edge.", "In N_O–N_O(+2), N has left its site.", "In the search for starts N_O–N_O(+2) had another spin within 0.1 eV, so its spin is undecided.", "In r²SCAN the search's lowest N_O–N_O(+2) had a net spin of 2 μB, but that method's values here are at HSE06's spin."]}, "run_times": ["HSE06 relaxation and search for lower electronic states in our DFT code, 3 runs (144 atoms): 31 to 44 s each on one H100.", "HSE06 in our DFT code: both charges' relaxations, the points of both curves, and the searches for lower electronic states (144 atoms): 212 s on one H100.", "HSE06 relaxation of the perfect supercell, and band edges in the primitive cell, in our DFT code (144 atoms): 24 s on one H200.", "HSE06 electron–phonon couplings with the band edges in our DFT code (144 atoms): 144 s on one H100.", "DD-r²SCAN in our DFT code: both charges' relaxations, the points of both curves, and the searches for lower electronic states (144 atoms): 263 s on one H100.", "DD-r²SCAN relaxation of the perfect supercell, and band edges in the primitive cell, in our DFT code (144 atoms): 24 s on one H200.", "HISS in our DFT code: both charges' relaxations, the points of both curves, and the searches for lower electronic states (144 atoms): 300 s on one H100.", "HISS relaxation of the perfect supercell, and band edges in the primitive cell, in our DFT code (144 atoms): 34 s on one H200.", "r²SCAN in our DFT code: both charges' relaxations, the points of both curves, and the searches for lower electronic states (144 atoms): 1,212 s on 32 vCPUs (AMD EPYC 9755).", "r²SCAN relaxation of the perfect supercell, and band edges in the primitive cell, in our DFT code (144 atoms): 17 s on 32 vCPUs (AMD EPYC)."]}